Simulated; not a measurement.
{"formula": "Gd2CF2", "space_group": "P-3m1", "property": "refractive index and optical absorption", "method": {"name": "r²SCAN by independent particles, moved to HSE06's gap, without excitons, local fields, phonons or spin–orbit coupling", "program": "dft", "known_error": "We have no test on magnets, and in our tests on 54 other crystals with direct gaps over 1.2 eV, it missed the refractive index measured below the gap by 3% on average."}, "notes": ["In a magnet one shift for all transitions is crude, and those within an ion's own shell, which colour many such crystals, are missing. r²SCAN misplaces the f levels of Gd, so the transitions from or to them are unreliable.", "The onsets share the error of HSE06's gap. In our tests on 150 semiconductors to which it gave 1 to 4 eV, HSE06 missed the measured gap by 0.3 eV on average, and was up to about 1 eV too narrow in ionic ones.", "The remaining notes are on the crystal's structure and ground state.", "The gap in r²SCAN is typically 20 to 30% too narrow, by our tests.", "r²SCAN can choose the wrong magnetic order, or give one to a crystal that really has none."], "caution": "Some of these results are doubtful; see the notes after them.", "structure": {"cell": {"a": 3.723, "c": 6.435}, "sites": [["Gd", "2d", "1/3", "2/3", 0.2146], ["C", "1a", 0, 0, 0], ["F", "2d", "1/3", "2/3", 0.6128]], "relaxed_in": "r²SCAN", "starting_structure": "a calculated one from the Materials Project"}, "values": {"refractive_index_at_long_wavelengths": 2.57, "electronic_permittivity": 6.6, "refractive_index_at_589_nm": 3.26, "refractive_index_at_589_nm_by_polarisation": {"across c": 3.47, "along c": 2.82}, "birefringence_at_long_wavelengths": 0.243, "birefringence_at_589_nm": 0.653, "abbe_number": null, "onset_of_direct_absorption_at_1_per_μm_eV": 1.9, "onset_above_band_gap_eV": 0.06, "onset_of_direct_absorption_at_10_per_μm_eV": 2.09, "direct_absorption_at_589_nm_per_μm": 11, "efficiency_of_an_ideal_solar_cell_0.5_μm_thick_by_direct_absorption_percent": 24.1}, "ground_state": {"method": "r²SCAN", "program": "dft", "energy_above_hull_meV_per_atom": 0, "magnetic_order": "antiferromagnetic"}, "notes_on_the_results": {"notes": ["Every transition is moved up by 0.48 eV, which makes the least direct gap 1.87 eV, as in HSE06. The band gap in HSE06 is 1.85 eV, and without phonons nothing is absorbed between the two.", "The transition across r²SCAN's least direct gap is weak: its Kane energy 2|p|²/m is 0.95 eV, as a mean over polarisations (1.4 across c and 0.00 along c). That is summed over the 3 transitions within about 0.03 eV of the lowest. The first transition at that point whose mean Kane energy is 1 eV or more lies 2.10 eV higher.", "Some polarisation reaches 1 per μm at 1.88 eV, and at 2.10 eV all of them do, a spread of 0.21 eV. By axis, it is first reached at 1.90 eV across c and 2.10 eV along c.", "Up to 9 eV, the mean ε₂, smoothed, has peaks of 5.5 at 2.5 eV, 6.1 at 3.7 eV, 3.8 at 5.3 eV and 6.2 at 7.6 eV.", "Light of 589 nm lies above the direct gap, so the index there is the real part of a complex one, which we haven't tested and which can change fast with the wavelength. The mean index doesn't rise from 656 nm to 486, where it is 3.18 and 2.80, so it has no Abbe number.", "Sunlight (AM1.5G) offers 18.4 mA/cm² above the band gap of 1.85 eV, of which a film 500 nm thick on a mirror, with no reflection at its front, absorbs 17.0. With only the radiative loss of a perfect absorber with that gap, a film's efficiency would be 24.1%.", "The order of its spins splits polarisations that the given structure makes alike, so the spread of the onsets is unsure, and the birefringence may owe something to that order."]}, "run_times": {"this_property": ["HSE06 single point with band energies (10 atoms, 54 k-points, bands at 10 k-points, spin-polarised): 29 s on 16 vCPUs (AMD EPYC).", "PBEsol+U single point (10 atoms, 18 k-points, spin-polarised): 6 s on 4 vCPUs (AMD EPYC).", "HSE06 single point (10 atoms, 54 k-points, spin-polarised): 1.7 min on 16 vCPUs (AMD EPYC).", "r²SCAN single point with independent-particle optics, 2 runs (10 atoms, 288 k-points, spin-polarised): 32 s (1 k-point for the optics, 62 empty bands) and 4.5 min (81 empty bands) on 16 vCPUs (AMD EPYC).", "Together these used 1.9 vCPU-hours."]}}